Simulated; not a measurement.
{"formula": "Sc2TiGa9", "space_group": "P4/mmm", "property": "optical response and colour of a metal", "method": {"name": "r²SCAN", "program": "dft", "known_error": "In our tests on 21 metals, its reflectance near 633 nm missed the measured one by 4 percentage points in the median, but by 19 to 28 in copper, TiN and AuAl₂, and in an earlier test by 38 in VN."}, "notes": ["The spectrum is that of independent particles, without local fields or spin–orbit coupling. The free electrons' damping isn't calculated, but taken as 0.1 eV. The transitions between bands are smeared by 0.1 eV, and their lifetimes, which would smooth peaks and dips, are left out.", "A reflectance is a flat surface's at normal incidence, and the colour is that of its mirror reflection in daylight. They and ε are means over polarisations. The film is free-standing and has that mean ε, and the sunlight is AM1.5G. The sphere is far smaller than the wavelength, and a value for a range is a mean over photon energy.", "The lowest plasmon is taken as the first energy at which ε₁ rises through zero with an ε₂ under 2, or under 5 if that zero is sharp. The strongest peak of energy loss can lie far higher. Over 8 eV ε₁ often grazes zero, so the plasmon can be many eV wide, and another zero could have counted. Its energy hasn't been tested against measurement."], "values": {"unscreened_plasma_energy_of_free_electrons_eV": 5.78, "least_unscreened_plasma_energy_over_polarisations_eV": 5.7, "polarisation_of_plasmon_and_onset": "none, as they are those of the mean ε", "lowest_plasmon_eV": 14.8, "interband_onset_eV": null, "reflectance_percent": {"450 nm": 62, "550 nm": 66, "633 nm": 63, "650 nm": 62}, "permittivity_at_633_nm": {"ε1": -0.18, "ε2": 37}, "interband_ε2": {"0.5 eV": 79, "0.75 eV": 35, "1 eV": 25, "1.25 eV": 24, "1.5 eV": 27, "2 eV": 36, "3 eV": 19, "5 eV": 11}, "plasmonic_quality_−ε1/ε2_at_633_nm": 0.0, "colour_CIELAB": {"L*": 85, "a*": -2, "b*": 3, "C*": 3}, "sunlight_absorbed_by_an_opaque_piece_percent": 34, "daylight_through_a_10_nm_film_percent": 13, "width_of_hyperbolic_range_eV": 0.0, "absorption_of_a_small_sphere_in_water_um2_per_um3": {"400 to 700 nm": 10, "700 to 1350 nm": 4.6}, "mean_interband_ε2_from_800_to_2500_nm": 32}, "structure": {"cell": {"a": 4.037, "c": 12.076}, "sites": [["Sc", "2g", 0, 0, 0.3288], ["Ti", "1a", 0, 0, 0], ["Ga", "1c", 0.5, 0.5, 0], ["Ga", "2e", 0, 0.5, 0.5], ["Ga", "2h", 0.5, 0.5, 0.3315], ["Ga", "4i", 0, 0.5, 0.1606]], "relaxed_in": "r²SCAN", "starting_structure": "a calculated one from the Alexandria database"}, "ground_state": {"method": "r²SCAN", "program": "dft", "energy_above_hull_meV_per_atom": 20, "magnetic_order": "none"}, "notes_on_the_results": {"notes": ["The free electrons' plasma energy is 5.78 eV (5.8 across c and 5.7 along c). The mean ε₁ first rises through zero at 1.47 eV, but with an ε₂ of 28 that is too damped to count as a plasmon. The lowest zero that is sharp, or has little loss, is the plasmon at 14.80 eV.", "Up to 8 eV, the mean ε₂ of the transitions between bands has a local peak of 36 at 2.0 eV. It is already over 1 at 0.3 eV, the lowest energy that is looked at, so no onset is given. A clear window, in which it stays under 1 just above the plasmon, is looked for only where the plasmon lies under 5 eV.", "At 633 nm, by axis, ε is 0.27 + 37i across c and −1.1 + 35i along c.", "The absorption of a small sphere of it in water has no strong, clear peak between 0.5 and 5 eV, but rises to 42 μm² per μm³ by 5 eV. The sphere's plasmon needs ε₁ near −3.5 and a small ε₂."]}, "run_times": {"this_property": ["r²SCAN single point with independent-particle optics (12 atoms, 324 k-points, 162-point k-mesh for the optics, 152 bands, k·p interpolation between the k-points): 1.9 min on 4 vCPUs (AMD EPYC)."]}}